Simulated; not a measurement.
{"formula": "Mg48Si34O85(OH)62", "space_group": "Pm", "property": "relaxed structure and ground state", "method": {"name": "RPBE", "program": "dft", "in_general": "The crystal is relaxed with density functional theory in a plane-wave PAW code, using RPBE, a GGA functional, with spin. DFT starts from a learned potential's guess (PET-MAD or PET-OMat) where that lies near the starting structure, and from the starting structure too where the guess goes far. A few collinear magnetic orders are tried wherever a moment survives, and the relaxation keeps the starting symmetry unless such an order lowers it. All this is at 0 K, for perfectly ordered crystals, without zero-point energy, spin–orbit coupling, a Hubbard U or long-range dispersion forces."}, "values": {"volume_Å3_per_atom": 11.01, "density_g_per_cm3": 2.35, "formation_energy_eV_per_atom": -2.119, "band_gap_eV": 4.45, "least_direct_gap_eV": 4.45, "magnetic_order": "none"}, "structure": {"cell": {"a": 7.661, "b": 9.43, "c": 44.364, "beta": 91.55}, "sites": [["Mg", "1a", 0, 0, 0], ["Mg", "1a", -0.0027, 0, 0.2494], ["Mg", "1a", 0.0216, 0, 0.1245], ["Mg", "1a", 0.8567, 0, 0.6262], ["Mg", "1a", 0.8636, 0, 0.5017], ["Mg", "1a", 0.8886, 0, 0.7503], ["Mg", "1a", 0.936, 0, 0.3768], ["Mg", "1a", 0.9475, 0, 0.8751], ["Mg", "1b", 0.017, 0.5, 0.0622], ["Mg", "1b", 0.0157, 0.5, 0.1869], ["Mg", "1b", 0.8553, 0.5, 0.564], ["Mg", "1b", 0.8669, 0.5, 0.6883], ["Mg", "1b", 0.8838, 0.5, 0.4393], ["Mg", "1b", 0.9175, 0.5, 0.8129], ["Mg", "1b", 0.9468, 0.5, 0.3119], ["Mg", "1b", 0.975, 0.5, 0.9374], ["Mg", "2c", -0.0097, 0.3341, 0.2497], ["Mg", "2c", 0.0035, 0.3346, 1.0003], ["Mg", "2c", 0.0169, 0.1657, 0.0626], ["Mg", "2c", 0.0134, 0.1659, 0.1873], ["Mg", "2c", 0.0205, 0.3342, 0.1249], ["Mg", "2c", 0.8571, 0.3343, 0.6258], ["Mg", "2c", 0.8567, 0.1658, 0.5636], ["Mg", "2c", 0.8666, 0.1657, 0.6879], ["Mg", "2c", 0.8661, 0.3341, 0.5013], ["Mg", "2c", 0.8849, 0.3347, 0.7501], ["Mg", "2c", 0.8909, 0.1659, 0.4389], ["Mg", "2c", 0.9208, 0.1665, 0.8119], ["Mg", "2c", 0.9188, 0.3342, 0.3759], ["Mg", "2c", 0.9477, 0.3351, 0.8751], ["Mg", "2c", 0.9638, 0.1658, 0.3128], ["Mg", "2c", 0.9717, 0.1664, 0.9383], ["H", "1a", 0.1264, 0, 0.5456], ["H", "1a", 0.1309, 0, 0.6674], ["H", "1a", 0.1719, 0, 0.4245], ["H", "1a", 0.1773, 0, 0.7896], ["H", "1a", 0.2125, 0, 0.9148], ["H", "1a", 0.2301, 0, 0.2942], ["H", "1a", 0.2664, 0, 0.0395], ["H", "1a", 0.2714, 0, 0.1667], ["H", "1a", 0.6015, 0, 0.585], ["H", "1a", 0.619, 0, 0.7114], ["H", "1a", 0.6273, 0, 0.4569], ["H", "1a", 0.6813, 0, 0.8355], ["H", "1a", 0.704, 0, 0.3332], ["H", "1a", 0.7141, 0, 0.9601], ["H", "1a", 0.7413, 0, 0.204], ["H", "1a", 0.7511, 0, 0.0823], ["H", "1b", 0.1241, 0.5, 0.6065], ["H", "1b", 0.1388, 0.5, 0.4848], ["H", "1b", 0.1462, 0.5, 0.7284], ["H", "1b", 0.2035, 0.5, 0.8535], ["H", "1b", 0.1789, 0.5, 0.3555], ["H", "1b", 0.2485, 0.5, 0.9761], ["H", "1b", 0.2534, 0.5, 0.2315], ["H", "1b", 0.2745, 0.5, 0.1031], ["H", "1b", 0.6054, 0.5, 0.6481], ["H", "1b", 0.6072, 0.5, 0.5215], ["H", "1b", 0.6415, 0.5, 0.7746], ["H", "1b", 0.6521, 0.5, 0.3943], ["H", "1b", 0.6912, 0.5, 0.8963], ["H", "1b", 0.7098, 0.5, 0.2643], ["H", "1b", 0.7407, 0.5, 0.0214], ["H", "1b", 0.7517, 0.5, 0.1432], ["H", "2c", 0.2164, 0.3242, 0.9153], ["H", "2c", 0.2168, 0.3339, 0.2963], ["H", "2c", 0.2468, 0.1703, 0.9782], ["H", "2c", 0.2676, 0.3271, 0.0418], ["H", "2c", 0.2552, 0.1762, 0.2314], ["H", "2c", 0.2716, 0.3256, 0.1679], ["H", "2c", 0.2749, 0.1737, 0.1049], ["H", "2c", 0.6072, 0.1745, 0.5204], ["H", "2c", 0.6012, 0.3261, 0.5833], ["H", "2c", 0.6049, 0.1732, 0.6461], ["H", "2c", 0.6178, 0.3276, 0.709], ["H", "2c", 0.6255, 0.3237, 0.4571], ["H", "2c", 0.6433, 0.1699, 0.7725], ["H", "2c", 0.6657, 0.166, 0.3922], ["H", "2c", 0.6776, 0.3241, 0.8353], ["Si", "2c", 0.225, 0.1658, 0.6069], ["Si", "2c", 0.227, 0.3343, 0.5467], ["Si", "2c", 0.2317, 0.3342, 0.6673], ["Si", "2c", 0.2387, 0.1655, 0.4867], ["Si", "2c", 0.2473, 0.1655, 0.7275], ["Si", "2c", 0.2608, 0.3353, 0.4269], ["Si", "2c", 0.2717, 0.3356, 0.7874], ["Si", "2c", 0.3149, 0.1636, 0.8469], ["Si", "2c", 0.3098, 0.1675, 0.3673], ["Si", "2c", 0.5792, 0.1636, 0.9026], ["Si", "2c", 0.5729, 0.3325, 0.3216], ["Si", "2c", 0.619, 0.3356, 0.9621], ["Si", "2c", 0.6205, 0.1647, 0.262], ["Si", "2c", 0.6393, 0.1655, 0.022], ["Si", "2c", 0.6412, 0.3345, 0.2023], ["Si", "2c", 0.6501, 0.3343, 0.0821], ["Si", "2c", 0.6508, 0.1657, 0.1423], ["O", "1a", 0.0006, 0, 0.5441], ["O", "1a", 0.0051, 0, 0.6672], ["O", "1a", 0.0473, 0, 0.4208], ["O", "1a", 0.0516, 0, 0.7904], ["O", "1a", 0.0863, 0, 0.9152], ["O", "1a", 0.104, 0, 0.2939], ["O", "1a", 0.1407, 0, 0.0409], ["O", "1a", 0.1454, 0, 0.1671], ["O", "1a", 0.3037, 0, 0.606], ["O", "1a", 0.3177, 0, 0.4862], ["O", "1a", 0.3257, 0, 0.7256], ["O", "1a", 0.3787, 0, 0.8384], ["O", "1a", 0.377, 0, 0.3693], ["O", "1a", 0.5148, 0, 0.911], ["O", "1a", 0.5409, 0, 0.2617], ["O", "1a", 0.5721, 0, 0.1431], ["O", "1a", 0.5608, 0, 0.0239], ["O", "1a", 0.7274, 0, 0.5842], ["O", "1a", 0.7447, 0, 0.7099], ["O", "1a", 0.7534, 0, 0.4577], ["O", "1a", 0.8075, 0, 0.8351], ["O", "1a", 0.83, 0, 0.3326], ["O", "1a", 0.8399, 0, 0.9596], ["O", "1a", 0.8669, 0, 0.2062], ["O", "1a", 0.8769, 0, 0.0829], ["O", "1b", 0.0132, 0.5, 0.4825], ["O", "1b", 0.0205, 0.5, 0.7287], ["O", "1b", 0.0776, 0.5, 0.853], ["O", "1b", 0.0529, 0.5, 0.3561], ["O", "1b", 0.1228, 0.5, 0.9777], ["O", "1b", 0.1272, 0.5, 0.2307], ["O", "1b", 0.1486, 0.5, 0.104], ["O", "1b", 0.3058, 0.5, 0.546], ["O", "1b", 0.3103, 0.5, 0.666], ["O", "1b", 0.3492, 0.5, 0.7839], ["O", "1b", 0.3405, 0.5, 0.4272], ["O", "1b", 0.5059, 0.5, 0.3195], ["O", "1b", 0.5414, 0.5, 0.9657], ["O", "1b", 0.5622, 0.5, 0.2028], ["O", "1b", 0.5714, 0.5, 0.0834], ["O", "1b", 0.7312, 0.5, 0.647], ["O", "1b", 0.7333, 0.5, 0.5212], ["O", "1b", 0.7671, 0.5, 0.7728], ["O", "1b", 0.7782, 0.5, 0.3946], ["O", "1b", 0.8171, 0.5, 0.8971], ["O", "1b", 0.8346, 0.5, 0.2679], ["O", "1b", 0.8665, 0.5, 0.0213], ["O", "1b", 0.8775, 0.5, 0.1445], ["O", "1b", 0.9983, 0.5, 0.6057], ["O", "2c", 0.0136, 0.1663, 0.6059], ["O", "2c", 0.0157, 0.3337, 0.5445], ["O", "2c", 0.0204, 0.3336, 0.6673], ["O", "2c", 0.0277, 0.1659, 0.4832], ["O", "2c", 0.0363, 0.1663, 0.7286], ["O", "2c", 0.0507, 0.3356, 0.4215], ["O", "2c", 0.0612, 0.3342, 0.7899], ["O", "2c", 0.102, 0.1746, 0.3582], ["O", "2c", 0.107, 0.1679, 0.8538], ["O", "2c", 0.0905, 0.3299, 0.9157], ["O", "2c", 0.0909, 0.3341, 0.2944], ["O", "2c", 0.1208, 0.1671, 0.9784], ["O", "2c", 0.1292, 0.1694, 0.2308], ["O", "2c", 0.1415, 0.3319, 0.0415], ["O", "2c", 0.1456, 0.3316, 0.1675], ["O", "2c", 0.1488, 0.1683, 0.1044], ["O", "2c", 0.305, 0.2553, 0.5779], ["O", "2c", 0.3075, 0.245, 0.6378], ["O", "2c", 0.3117, 0.244, 0.5182], ["O", "2c", 0.3187, 0.2554, 0.6978], ["O", "2c", 0.327, 0.257, 0.4588], ["O", "2c", 0.3385, 0.2425, 0.7579], ["O", "2c", 0.3667, 0.2651, 0.8178], ["O", "2c", 0.3565, 0.2433, 0.4003], ["O", "2c", 0.4482, 0.2197, 0.8746], ["O", "2c", 0.4417, 0.2503, 0.3446], ["O", "2c", 0.5255, 0.2656, 0.9315], ["O", "2c", 0.5252, 0.2561, 0.2888], ["O", "2c", 0.5501, 0.2419, 0.9914], ["O", "2c", 0.5536, 0.2432, 0.2302], ["O", "2c", 0.5655, 0.2561, 0.0513], ["O", "2c", 0.5671, 0.2561, 0.1708], ["O", "2c", 0.5714, 0.2443, 0.1112], ["O", "2c", 0.7273, 0.3316, 0.5838], ["O", "2c", 0.731, 0.1682, 0.6465], ["O", "2c", 0.7332, 0.1685, 0.5209], ["O", "2c", 0.7439, 0.332, 0.7093], ["O", "2c", 0.7515, 0.3306, 0.4577], ["O", "2c", 0.7693, 0.167, 0.7722], ["O", "2c", 0.7915, 0.1658, 0.3942], ["O", "2c", 0.8035, 0.3299, 0.8347], ["O", "2c", 0.7877, 0.1679, 0.8962], ["O", "2c", 0.7809, 0.3254, 0.3305], ["O", "2c", 0.8297, 0.3341, 0.9601], ["O", "2c", 0.8308, 0.1645, 0.2673], ["O", "2c", 0.8505, 0.1663, 0.0214], ["O", "2c", 0.8522, 0.3341, 0.2055], ["O", "2c", 0.8622, 0.1663, 0.1441], ["O", "2c", 0.8615, 0.3337, 0.0827]], "relaxed_in": "RPBE", "starting_structure": "a measured one from the Crystallography Open Database", "before_relaxation": {"space_group": "Pm", "cell": {"a": 7.263, "b": 9.251, "c": 43.505, "beta": 91.32}, "sites": [["Mg", "1a", 0, 0, 0], ["Mg", "1a", 0.0065, 0, 0.2498], ["Mg", "1a", 0.0219, 0, 0.1245], ["Mg", "1a", 0.8448, 0, 0.6256], ["Mg", "1a", 0.8573, 0, 0.5014], ["Mg", "1a", 0.8692, 0, 0.7502], ["Mg", "1a", 0.9219, 0, 0.3759], ["Mg", "1a", 0.9344, 0, 0.8756], ["Mg", "1b", 0.0139, 0.5, 0.0623], ["Mg", "1b", 0.0186, 0.5, 0.1872], ["Mg", "1b", 0.8453, 0.5, 0.5637], ["Mg", "1b", 0.8519, 0.5, 0.6878], ["Mg", "1b", 0.8815, 0.5, 0.4389], ["Mg", "1b", 0.8974, 0.5, 0.813], ["Mg", "1b", 0.9692, 0.5, 0.3127], ["Mg", "1b", 0.9721, 0.5, 0.9379], ["Mg", "2c", 0.0014, 0.3338, 0.2498], ["Mg", "2c", 0.0011, 0.3336, 0.9999], ["Mg", "2c", 0.014, 0.1661, 0.0622], ["Mg", "2c", 0.0161, 0.1661, 0.1872], ["Mg", "2c", 0.0194, 0.3332, 0.1244], ["Mg", "2c", 0.8447, 0.3335, 0.6253], ["Mg", "2c", 0.8459, 0.1667, 0.5635], ["Mg", "2c", 0.8517, 0.1667, 0.6877], ["Mg", "2c", 0.8559, 0.3336, 0.5012], ["Mg", "2c", 0.8681, 0.3334, 0.75], ["Mg", "2c", 0.8794, 0.1657, 0.4388], ["Mg", "2c", 0.8963, 0.166, 0.8128], ["Mg", "2c", 0.921, 0.3336, 0.376], ["Mg", "2c", 0.9345, 0.3334, 0.8757], ["Mg", "2c", 0.9686, 0.1669, 0.3129], ["Mg", "2c", 0.9715, 0.1661, 0.9382], ["H", "1a", 0.1405, 0, 0.5445], ["H", "1a", 0.1405, 0, 0.6676], ["H", "1a", 0.1755, 0, 0.4204], ["H", "1a", 0.1815, 0, 0.7905], ["H", "1a", 0.2265, 0, 0.9153], ["H", "1a", 0.2555, 0, 0.2949], ["H", "1a", 0.2765, 0, 0.0413], ["H", "1a", 0.2845, 0, 0.1673], ["H", "1a", 0.5725, 0, 0.5842], ["H", "1a", 0.5845, 0, 0.7096], ["H", "1a", 0.5985, 0, 0.4579], ["H", "1a", 0.6355, 0, 0.8355], ["H", "1a", 0.6605, 0, 0.3304], ["H", "1a", 0.6875, 0, 0.9601], ["H", "1a", 0.7175, 0, 0.206], ["H", "1a", 0.7265, 0, 0.0832], ["H", "1b", 0.1325, 0.5, 0.6066], ["H", "1b", 0.1525, 0.5, 0.4822], ["H", "1b", 0.1535, 0.5, 0.729], ["H", "1b", 0.2105, 0.5, 0.8528], ["H", "1b", 0.2135, 0.5, 0.3575], ["H", "1b", 0.2605, 0.5, 0.9781], ["H", "1b", 0.2765, 0.5, 0.2302], ["H", "1b", 0.2845, 0.5, 0.1045], ["H", "1b", 0.5745, 0.5, 0.6464], ["H", "1b", 0.5785, 0.5, 0.521], ["H", "1b", 0.6095, 0.5, 0.7728], ["H", "1b", 0.6285, 0.5, 0.3937], ["H", "1b", 0.6535, 0.5, 0.8976], ["H", "1b", 0.6925, 0.5, 0.2674], ["H", "1b", 0.7105, 0.5, 0.0217], ["H", "1b", 0.7255, 0.5, 0.145], ["H", "2c", 0.2295, 0.3324, 0.9156], ["H", "2c", 0.2495, 0.3331, 0.295], ["H", "2c", 0.2625, 0.1679, 0.9787], ["H", "2c", 0.2785, 0.333, 0.0418], ["H", "2c", 0.2795, 0.1669, 0.2303], ["H", "2c", 0.2815, 0.333, 0.1671], ["H", "2c", 0.2845, 0.1688, 0.1042], ["H", "2c", 0.5745, 0.1671, 0.5208], ["H", "2c", 0.5755, 0.3332, 0.5842], ["H", "2c", 0.5765, 0.1661, 0.6468], ["H", "2c", 0.5835, 0.3339, 0.7097], ["H", "2c", 0.5995, 0.332, 0.4584], ["H", "2c", 0.6035, 0.1664, 0.7729], ["H", "2c", 0.6245, 0.167, 0.3941], ["H", "2c", 0.6355, 0.3321, 0.8356], ["Si", "2c", 0.2237, 0.1664, 0.6068], ["Si", "2c", 0.2259, 0.3341, 0.5465], ["Si", "2c", 0.2276, 0.334, 0.6672], ["Si", "2c", 0.2363, 0.1654, 0.487], ["Si", "2c", 0.2411, 0.1661, 0.7277], ["Si", "2c", 0.2642, 0.3342, 0.4275], ["Si", "2c", 0.2656, 0.3336, 0.7876], ["Si", "2c", 0.3015, 0.1654, 0.8468], ["Si", "2c", 0.3011, 0.1663, 0.3674], ["Si", "2c", 0.5653, 0.1646, 0.9033], ["Si", "2c", 0.5739, 0.3353, 0.3224], ["Si", "2c", 0.605, 0.3339, 0.9627], ["Si", "2c", 0.6117, 0.1656, 0.2631], ["Si", "2c", 0.624, 0.1663, 0.0222], ["Si", "2c", 0.6313, 0.3332, 0.2032], ["Si", "2c", 0.6352, 0.3326, 0.0825], ["Si", "2c", 0.6374, 0.1655, 0.1428], ["O", "1a", 0.0028, 0, 0.5445], ["O", "1a", 0.0045, 0, 0.6676], ["O", "1a", 0.0376, 0, 0.4204], ["O", "1a", 0.0417, 0, 0.7905], ["O", "1a", 0.0889, 0, 0.9153], ["O", "1a", 0.116, 0, 0.2949], ["O", "1a", 0.1405, 0, 0.0413], ["O", "1a", 0.1491, 0, 0.1673], ["O", "1a", 0.3033, 0, 0.6045], ["O", "1a", 0.3166, 0, 0.4851], ["O", "1a", 0.3227, 0, 0.7249], ["O", "1a", 0.3697, 0, 0.8394], ["O", "1a", 0.3748, 0, 0.3688], ["O", "1a", 0.4905, 0, 0.9124], ["O", "1a", 0.5205, 0, 0.2613], ["O", "1a", 0.5505, 0, 0.1436], ["O", "1a", 0.5535, 0, 0.0225], ["O", "1a", 0.7071, 0, 0.5842], ["O", "1a", 0.7215, 0, 0.7096], ["O", "1a", 0.7366, 0, 0.4579], ["O", "1a", 0.7726, 0, 0.8355], ["O", "1a", 0.7987, 0, 0.3304], ["O", "1a", 0.8263, 0, 0.9601], ["O", "1a", 0.856, 0, 0.206], ["O", "1a", 0.8641, 0, 0.0832], ["O", "1b", 0.0136, 0.5, 0.4822], ["O", "1b", 0.0164, 0.5, 0.729], ["O", "1b", 0.0731, 0.5, 0.8528], ["O", "1b", 0.0749, 0.5, 0.3575], ["O", "1b", 0.1242, 0.5, 0.9781], ["O", "1b", 0.1383, 0.5, 0.2302], ["O", "1b", 0.1491, 0.5, 0.1045], ["O", "1b", 0.3058, 0.5, 0.5451], ["O", "1b", 0.3102, 0.5, 0.6655], ["O", "1b", 0.3417, 0.5, 0.7827], ["O", "1b", 0.3438, 0.5, 0.4268], ["O", "1b", 0.4635, 0.5, 0.3174], ["O", "1b", 0.5265, 0.5, 0.9648], ["O", "1b", 0.5485, 0.5, 0.2056], ["O", "1b", 0.5545, 0.5, 0.0827], ["O", "1b", 0.711, 0.5, 0.6464], ["O", "1b", 0.716, 0.5, 0.521], ["O", "1b", 0.7479, 0.5, 0.7728], ["O", "1b", 0.7666, 0.5, 0.3937], ["O", "1b", 0.7926, 0.5, 0.8976], ["O", "1b", 0.8311, 0.5, 0.2674], ["O", "1b", 0.8494, 0.5, 0.0217], ["O", "1b", 0.863, 0.5, 0.145], ["O", "1b", 0.9961, 0.5, 0.6066], ["O", "2c", 0.003, 0.166, 0.6064], ["O", "2c", 0.0105, 0.3344, 0.5449], ["O", "2c", 0.014, 0.3332, 0.6681], ["O", "2c", 0.0183, 0.1665, 0.4834], ["O", "2c", 0.0206, 0.1664, 0.7293], ["O", "2c", 0.0428, 0.3328, 0.4215], ["O", "2c", 0.0468, 0.3329, 0.791], ["O", "2c", 0.0773, 0.1677, 0.3579], ["O", "2c", 0.0812, 0.168, 0.8536], ["O", "2c", 0.0902, 0.3324, 0.9156], ["O", "2c", 0.1121, 0.3331, 0.295], ["O", "2c", 0.1232, 0.1679, 0.9787], ["O", "2c", 0.1378, 0.1669, 0.2303], ["O", "2c", 0.1419, 0.333, 0.0418], ["O", "2c", 0.1466, 0.333, 0.1671], ["O", "2c", 0.1499, 0.1688, 0.1042], ["O", "2c", 0.307, 0.2624, 0.5773], ["O", "2c", 0.3106, 0.2381, 0.638], ["O", "2c", 0.3122, 0.2409, 0.5179], ["O", "2c", 0.3208, 0.2614, 0.6985], ["O", "2c", 0.3246, 0.2598, 0.4596], ["O", "2c", 0.3348, 0.233, 0.7588], ["O", "2c", 0.3638, 0.2664, 0.8179], ["O", "2c", 0.3855, 0.2453, 0.4027], ["O", "2c", 0.4425, 0.2237, 0.8748], ["O", "2c", 0.4725, 0.2343, 0.3458], ["O", "2c", 0.5034, 0.2647, 0.9323], ["O", "2c", 0.5158, 0.262, 0.2889], ["O", "2c", 0.5359, 0.247, 0.9923], ["O", "2c", 0.5441, 0.2375, 0.2306], ["O", "2c", 0.5508, 0.2533, 0.0511], ["O", "2c", 0.5533, 0.2586, 0.1709], ["O", "2c", 0.5568, 0.244, 0.1112], ["O", "2c", 0.7079, 0.3332, 0.5842], ["O", "2c", 0.7115, 0.1661, 0.6468], ["O", "2c", 0.7136, 0.1671, 0.5208], ["O", "2c", 0.7211, 0.3339, 0.7097], ["O", "2c", 0.7383, 0.332, 0.4584], ["O", "2c", 0.7434, 0.1664, 0.7729], ["O", "2c", 0.7616, 0.167, 0.3941], ["O", "2c", 0.7718, 0.3321, 0.8356], ["O", "2c", 0.7912, 0.1664, 0.8978], ["O", "2c", 0.7923, 0.3322, 0.3305], ["O", "2c", 0.825, 0.3338, 0.9604], ["O", "2c", 0.8309, 0.1652, 0.2679], ["O", "2c", 0.8511, 0.167, 0.0217], ["O", "2c", 0.8588, 0.333, 0.206], ["O", "2c", 0.8642, 0.1667, 0.1446], ["O", "2c", 0.8661, 0.3326, 0.0832]]}}, "measured": ["The calculation began from the structure of COD 9003103 (Capitani and Mellini, American Mineralogist, 2004)."], "notes_on_the_results": {"notes": ["Relaxed Mg₄₈Si₃₄O₈₅(OH)₆₂: space group Pm, 291 atoms in the primitive cell, 11.01 Å³ per atom, 2.35 g/cm³", "Neighbours: Mg1 to Mg7, Mg9 to Mg28, Mg30 and Mg32 have 6 O at 2.06 to 2.31 Å [MgO₆ octahedron, uneven bonds, angles 81 to 102°]. Mg8, Mg29 and Mg31 have 6 O at 2.04 to 2.25 Å [MgO₆ octahedron, uneven bonds, angles 82 to 100°]. H1, H2, H6, H16, H17, H19, H28, H31 and H32 have 1 O at 0.96 to 0.97 Å, and face 1 O at 2.82 to 2.97 Å (O–H···O 119 to 149°, beyond van der Waals contact). H3, H15, H18 and H30 have 1 O at 0.96 Å, and face 2 O at 2.92 to 2.96 Å (O–H···O 115 to 117°, beyond van der Waals contact). H4, H8, H11, H14, H23, H26, H33, H34 and H45 to H47 have 1 O at 0.96 to 0.97 Å, and face 1 O at 2.50 to 2.74 Å (O–H···O 122 to 160°). H5, H7, H9, H10, H12, H22, H24, H25, H27 and H35 to H44 have 1 O at 0.97 Å, and face 1 O at 2.29 to 2.49 Å (O–H···O 160 to 178°). H13 and H21 have 1 O at 0.97 Å, and face 1 O at 3.01 Å (O–H···O 149°, beyond van der Waals contact). H20 and H29 have 1 O at 0.96 Å, and face 2 O at 3.01 Å (O–H···O 115°, beyond van der Waals contact). Si1 to Si17 have 4 O at 1.62 to 1.68 Å [SiO₄ tetrahedron, angles 102 to 116°]. O1 to O8, O18 to O32, O41 to O49, O59 to O65 and O83 to O90 have 1 H at 0.96 to 0.97 Å and 3 Mg at 2.04 to 2.14 Å. O9 to O17, O33 to O40, O66 to O74 and O76 to O82 have 2 Si at 1.65 to 1.68 Å (136 to 144° apart). O50 to O58 and O91 to O98 have 1 Si at 1.62 to 1.63 Å and 3 Mg at 2.16 to 2.31 Å. O75 has 2 Si at 1.64 Å (180° apart). The shortest Si–Si distance is 3.08 Å, Mg–Mg 3.11 Å and Mg–Si 3.31 Å.", "DFT ends in this structure both from the starting structure and from a learned potential's guess.", "Formation energy: −2.119 eV per atom, from hcp Mg (space group P6_3/mmc), H₂ molecules, Si (space group Fd-3m) and O₂ molecules.", "Magnetism: no moments survive from a start with parallel spins.", "Band gap (RPBE): 4.45 eV, direct, at Γ. The valence bands are as high at the zone-boundary point k = (0.5, 0, −0.5), to within 0.01 eV. Here k is in the reciprocal axes of the conventional cell."]}, "run_times": {"this_calculation": ["The learned potential PET-MAD, first guess at the structure, which DFT may not use (291 atoms): 5.5 min on 4 vCPUs (AMD EPYC).", "RPBE single point, 3 runs (291 atoms): from 3.0 min to 5.5 min (both of those: 8 k-points, spin-polarised) on 16 vCPUs, summing to 12 min.", "RPBE relaxation, 2 runs (291 atoms): 3.7 min (9 k-points, 7 steps) and 8.1 min (8 k-points, 9 steps) on 16 vCPUs.", "RPBE single point with band energies, 2 runs (291 atoms, 9 k-points): 8.1 min (bands at 26 k-points) and 17 min (bands at 30 k-points) on 16 vCPUs (Intel Xeon).", "Together these used 13 vCPU-hours."]}}